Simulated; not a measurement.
{"formula": "CuZn3InS5", "space_group": "P1", "property": "point defect", "of": {"defect": "Al on Zn's site", "site": ["Zn", "1a", 0.0033, 0.2028, 0.4015]}, "method": {"name": "DD-RSH-CAM supercell at one k-point, with the atoms held where r²SCAN left them after a search in PBEsol, and corrected for its size", "program": "VASP 6.6.1, with our DFT code for the band gap and the permittivities, and pydefect 0.10.1 for the correction", "known_error": "Seventeen donors' levels were 0.19 eV from measured ones on average, but the six deeper than 0.1 eV were 0.4 off and the worst 1.7."}, "notes": ["Only the nearest neighbours are listed, so longer bonds may be left out.", "A shallow level's depth isn't the hybrid's own, since the model takes its mass and permittivity from the study in r²SCAN.", "The remaining notes are on the crystal's structure and ground state.", "r²SCAN puts Cu's and Ag's filled d levels too high, so such a compound's gap is typically 0.6 to 1.1 eV too narrow, and can close."], "structure": {"cell": {"a": 6.321, "b": 6.658, "c": 10.172, "alpha": 109.11, "beta": 90.02, "gamma": 89.97}, "sites": [["Cu", "1a", 0, 0, 0], ["Cu", "1a", 0.4993, 0.8712, 0.3973], ["Zn", "1a", 0.0033, 0.2028, 0.4015], ["Zn", "1a", 0.4972, 0.265, 0.2067], ["Zn", "1a", 0.496, 0.4629, 0.5892], ["Zn", "1a", 0.4987, 0.6697, 0.0017], ["Zn", "1a", 0.9903, 0.4022, 0.7944], ["Zn", "1a", 0.9972, 0.7995, 0.598], ["In", "1a", 0.499, 0.0616, 0.7994], ["In", "1a", 0.9978, 0.5984, 0.1997], ["S", "1a", 0.3627, 0.9988, 0.0099], ["S", "1a", 0.3657, 0.4143, 0.7971], ["S", "1a", 0.3674, 0.7907, 0.5868], ["S", "1a", 0.3694, 0.1957, 0.3999], ["S", "1a", 0.3907, 0.6001, 0.2006], ["S", "1a", 0.8624, 0.88, 0.4077], ["S", "1a", 0.8675, 0.2478, 0.1984], ["S", "1a", 0.8677, 0.6714, 0.9895], ["S", "1a", 0.8672, 0.4698, 0.5974], ["S", "1a", 0.8913, 0.0678, 0.8014]], "relaxed_in": "r²SCAN", "starting_structure": "a calculated one from the Materials Project"}, "values": {"host_band_gap_eV": 2.89, "stable_charges": [1, 0], "transition_levels": [{"charges": "+1/0", "above_valence_band_eV": 2.86, "below_conduction_band_eV": 0.03, "kind": "shallow donor"}]}, "ground_state": {"method": "r²SCAN", "program": "our DFT code", "energy_above_hull_meV_per_atom": 11, "magnetic_order": "none"}, "notes_on_the_results": {"notes": ["Charges from +1 to −1 were calculated, in a supercell of 80 atoms whose images lie 12.0 Å apart. There, at one mean-value k-point, away from Γ, VASP relaxed 13 defect structures with PBEsol, and then, with r²SCAN, the best at each charge that the defect held. A relaxation stops, often at its first step in the second functional, once it is predicted to gain under 4 meV more in the first or 8 meV in the second, and that gain is counted. One that runs out of steps may have up to 50 meV left. The size correction (after Kumagai and Oba) uses a static permittivity of 8.9 to 9.6 by axis. Of three sites it is on the one that is lowest at a charge of +1, by 0.09 and 0.19 eV in PBEsol. Its other charges were started only there, and on another site its levels may differ. Of the six sites that Zn has, only three were calculated.", "VASP then ran DD-RSH-CAM on three of the defect's structures and on the perfect cell, with the atoms held. Those are the states that were stable in r²SCAN or might become so, and the hybrid hasn't tested any other charge. The valence-band top is the perfect cell's highest level, moved by r²SCAN's step from its k-point to the true top, and the gap of 2.9 eV is DD-RSH-CAM's by our DFT code. DD-RSH-CAM's share of exact exchange falls from 100% at short range to 16% at long range, which is the inverse of the crystal's electronic permittivity, and is half way between at 0.4 Å. In our tests DD-RSH-CAM gives Cu₂O its measured gap, but makes those of CuCl, CuBr and CuI 0.5 to 0.8 eV too wide.", "As the Fermi level rises through the gap, the defect's charge goes from +1 to 0. (+1/0) is shallow: no deeper state of its electron was found, and a hydrogen-like model with a calculated band mass of 0.2 free-electron masses binds it by roughly 0.032 eV. No negative state was found to be stable in the gap (though the crossing (+1/−1) lies only 0.15 eV inside the conduction band).", "Counting from the valence-band top, the study from r²SCAN's energies, in HSE06's gap of 2.2 eV, has (+1/0) shallow, about 0.032 eV from the conduction-band bottom by a hydrogen-like model.", "At a charge of +1, it has 4 S at 2.27 Å, where Zn had 4 S at 2.31 to 2.36 Å."]}, "run_times": {"this_property": ["Our DFT code, r²SCAN DFPT permittivity and Born charges with their ground state (20 atoms, 60 k-points, further k-points of its own for the field's response): 3.7 min on 16 vCPUs (AMD EPYC).", "Our DFT code, RPA@r²SCAN dielectric matrix at one q-point with its ground state (20 atoms, 2 k-points, 1,687 empty bands, 150 eV screening cutoff): 49 s on 16 vCPUs (Intel Xeon).", "Our DFT code, DD-RSH-CAM single point (20 atoms, 36 k-points): 4.5 min on 32 vCPUs (AMD EPYC).", "Our DFT code, r²SCAN single point (20 atoms, 24 k-points): 15 s on 4 vCPUs (AMD EPYC 9R45).", "Our DFT code, HSE06 single point (20 atoms, 36 k-points): 3.3 min on 32 vCPUs (AMD EPYC).", "Our DFT code, r²SCAN single point with band energies (20 atoms, 75 k-points, bands at 4 k-points): 21 s on 16 vCPUs (AMD EPYC).", "Our DFT code, r²SCAN DFPT Γ-point phonons, permittivity and Born charges with their ground state (20 atoms, 60 k-points, further k-points of its own for the field's response): 7.4 min on 16 vCPUs (AMD EPYC).", "pydefect, finite-size charge corrections, 18 runs: 1 to 3 s each on 4 vCPUs, summing to 39 s.", "Its runs, timed or not, include those on the perfect crystal, and the semilocal search for the defect's structures."]}}